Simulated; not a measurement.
{"formula": "Ni6Cu5Ge", "space_group": "Immm", "property": "optical response and colour of a metal", "method": {"name": "r²SCAN", "program": "dft", "known_error": "In our tests on 21 metals, its reflectance near 633 nm missed the measured one by 4 percentage points in the median, but by 19 to 28 in copper, TiN and AuAl₂, and in an earlier test by 38 in VN."}, "notes": ["The spectrum is that of independent particles, without local fields or spin–orbit coupling. The free electrons' damping isn't calculated, but taken as 0.1 eV. The transitions between bands are smeared by 0.1 eV, and their lifetimes, which would smooth peaks and dips, are left out.", "A reflectance is a flat surface's at normal incidence, and the colour is that of its mirror reflection in daylight. They and ε are means over polarisations. The film is free-standing and has that mean ε, and the sunlight is AM1.5G. The sphere is far smaller than the wavelength, and a value for a range is a mean over photon energy.", "r²SCAN puts the filled d bands of Cu too high, so any transitions from them begin too low, in a true metal by some tenths of an eV.", "The lowest plasmon is taken as the first energy at which ε₁ rises through zero with an ε₂ under 2, or under 5 if that zero is sharp."], "structure": {"cell": {"a": 3.674, "b": 6.599, "c": 10.924}, "sites": [["Ni", "4g", 0, 0.2623, 0], ["Ni", "8l", 0, 0.2438, 0.3348], ["Cu", "2b", 0, 0.5, 0.5], ["Cu", "4i", 0, 0, 0.1618], ["Cu", "4j", 0.5, 0, 0.3228], ["Ge", "2c", 0.5, 0.5, 0]], "relaxed_in": "r²SCAN", "starting_structure": "a calculated one from the Alexandria database"}, "values": {"unscreened_plasma_energy_of_free_electrons_eV": 5.13, "least_unscreened_plasma_energy_over_polarisations_eV": 4.61, "polarisation_of_plasmon_and_onset": "along b", "lowest_plasmon_eV": null, "interband_onset_eV": null, "reflectance_percent": {"450 nm": 54, "550 nm": 61, "633 nm": 64, "650 nm": 65}, "permittivity_at_633_nm": {"ε1": -9.6, "ε2": 19}, "interband_ε2": {"0.5 eV": 53, "0.75 eV": 38, "1 eV": 32, "1.25 eV": 32, "1.5 eV": 28, "2 eV": 18, "3 eV": 11, "5 eV": 6.2}, "plasmonic_quality_−ε1/ε2_at_633_nm": 0.52, "colour_CIELAB": {"L*": 82, "a*": 0, "b*": 6, "C*": 6}, "sunlight_absorbed_by_an_opaque_piece_percent": 34, "daylight_through_a_10_nm_film_percent": 26, "width_of_hyperbolic_range_eV": 0.0, "absorption_of_a_small_sphere_in_water_um2_per_um3": {"400 to 700 nm": 19, "700 to 1350 nm": 4.4}, "mean_interband_ε2_from_800_to_2500_nm": 35}, "ground_state": {"method": "r²SCAN", "program": "dft", "energy_above_hull_meV_per_atom": 55, "magnetic_order": "none"}, "notes_on_the_results": {"notes": ["The free electrons' plasma energy is 5.13 eV (4.9 along a, 5.8 along b and 4.6 along c). The plasmon is given for light polarised along b, where the crystal conducts best. That polarisation's ε₁ first rises through zero at 4.40 eV, but with an ε₂ of 5.7 that is too damped to count as a plasmon. That polarisation has no plasmon up to 24 eV.", "Up to 8 eV, the mean ε₂ of the transitions between bands has a local peak of 8.3 at 5.5 eV. For light polarised along b, the ε₂ of the transitions between bands is already over 1 at 0.3 eV, the lowest energy that is looked at, so no onset is given.", "At 633 nm, depending on the polarisation, it reflects 64% along a, 66% along b and 64% along c, a contrast of 2 points.", "Between 0.5 and 5 eV, a small sphere of it in water absorbs with its most prominent peak at 4.20 eV, where its cross-section for each volume is 65 μm² per μm³ and ε is −1.2 + 5.6i for the polarisation that absorbs most. The sphere's plasmon needs ε₁ near −3.5 and a small ε₂.", "From 5.41 eV to 5.63 eV, ε₁ is negative for one polarisation and positive for another, and that is the widest of several such stretches. But to count as hyperbolic it has to be larger in size than ε₂ in both, and no such range is 0.05 eV wide. Within that stretch it comes nearest at 5.49 eV, where ε is 0.77 + 7.9i along a, −0.83 + 9.0i along b and 0.82 + 8.2i along c."]}, "run_times": {"this_property": ["r²SCAN single point with independent-particle optics (12 atoms, 480 k-points, 240-point k-mesh for the optics, 185 bands, k·p interpolation between the k-points): 2.7 min on 4 vCPUs (AMD EPYC)."]}}